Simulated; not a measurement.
{"formula": "CaYPdAu", "space_group": "F-43m", "property": "Mössbauer parameters", "of": {"nucleus": "197Au"}, "method": {"name": "r²SCAN", "program": "dft", "known_error": "In our tests on ten salts, and no alloy, its splittings missed the measured ones by 0.4 mm/s on average, and by as much where they were small."}, "notes": ["The parameters are for atoms at rest. They are calculated with harder PAW data than usual. Velocities are for the γ ray of 77.3 keV.", "The line was fitted to shifts from −1.47 to +2.45 mm/s, so one outside that range may be further off.", "The values leave out spin–orbit coupling."], "values": {"sites": {"Au": {"isomer_shift_mm_per_s": null, "quadrupole_splitting_mm_per_s": 0}}}, "structure": {"cell": {"a": 7.073}, "sites": [["Ca", "4a", 0, 0, 0], ["Y", "4b", 0.5, 0.5, 0.5], ["Pd", "4c", 0.25, 0.25, 0.25], ["Au", "4d", 0.75, 0.75, 0.75]], "relaxed_in": "r²SCAN", "starting_structure": "a calculated one from the Alexandria database"}, "ground_state": {"method": "r²SCAN", "program": "dft", "energy_above_hull_meV_per_atom": 70, "magnetic_order": "none"}, "notes_on_the_results": {"notes": ["At Au the isomer shift comes out as +6.65 mm/s.", "By Löwdin's projections, Au's d orbitals hold 9.62 electrons. These counts move charge from anions to cations, so they compare only between sites with like neighbours, and to about 0.03 electron.", "The isomer shift is against a source in Pt, from the density at the nucleus by a straight line that is fitted to the measured shifts of 12 sites. It misses those by nearly a fifth of their range, so the shift isn't given as a value."]}, "run_times": {"this_property": ["r²SCAN single point with electric field gradients, 2 runs (4 atoms, 800 eV cutoff): 75 s (16×16×16 k-mesh) and 2.6 min (22×22×22 k-mesh) on 4 vCPUs (Intel Xeon).", "r²SCAN single point (4 atoms, 13×13×13 k-mesh): 25 s on 4 vCPUs (Intel Xeon).", "Together these used 17 vCPU-minutes."]}}